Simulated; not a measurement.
{"formula": "La5Ir2", "space_group": "C2/c", "property": "surface energy and work function", "of": {"face": "(0 0 1)", "termination": "LaIr, with La at 0.62 Å beneath it as cut"}, "method": {"name": "r²SCAN on a slab", "program": "dft", "known_error": "In our r²SCAN tests on four faces of Fe and Ni, work functions were 0.25 to 1.0 eV too low, and Fe's mean surface energy matched measurement; other magnets' are untested."}, "notes": ["Those differ slightly, which adds to the error of any difference between the runs, and can by itself fail a check.", "The slab was started in the crystal's magnetic order, and no other was tried at the face.", "The surface stress is rough: in our test on one face of a metal, it went from 0.8 to 1.9 N/m with the mesh and the thickness.", "The cut breaks 18.9 La–La (3.70 to 3.97 Å) and 10.3 La–Ir (2.85 to 3.12 Å) bonds per nm², for the two new faces together.", "The slab is bare and stoichiometric. A learned potential (PET-OMat) chose its cut and starting positions, from which r²SCAN relaxed it. A reconstruction may have been missed, and no other thickness was tried.", "The values leave out spin–orbit coupling."], "caution": "The crystal's structure or ground state is in some doubt; see the notes after the results.", "values": {"surface_energy_J_per_m2": 0.94, "work_function_eV": 2.91, "tensile_surface_stress_averaged_over_directions_N_per_m": 0.8, "outer_atoms_move_out_from_slab_middle_A": {"La": -0.07, "Ir": -0.4}}, "structure": {"cell": {"a": 17.014, "b": 6.845, "c": 7.393, "beta": 94.97}, "sites": [["La", "4e", 0, 0.0736, 0.25], ["La", "8f", 0.0912, 0.3935, 0.9095], ["La", "8f", 0.2157, 0.064, 0.3294], ["Ir", "8f", 0.1126, 0.2097, 0.5812]], "relaxed_in": "r²SCAN", "starting_structure": "a calculated one from the Materials Project", "slab": {"atoms": 28, "thickness_A": 14.7, "surface_cell": {"a": 6.84, "b": 9.17, "gamma": 68.1}}}, "ground_state": {"method": "r²SCAN", "program": "dft", "energy_above_hull_meV_per_atom": 0, "magnetic_order": "ferromagnetic", "kind_of_order_is_decided_in_this_method": false}, "notes_on_the_results": {"notes": ["The remaining notes are on the crystal's structure and ground state.", "The magnetic order is undecided, since the lowest states are too close to rank with confidence. DFT often gives a metal weak moments that the real one lacks, so this one's may not be real."]}, "run_times": {"this_property": ["The learned potential PET-OMat, first guess at the structure, which DFT may not use (14 atoms): 8 s on 4 vCPUs (Intel Xeon).", "The learned potential PET-OMat, screening and relaxations of candidate slabs, 3 runs (at most 96 atoms): from 43 s (1 face) to 3.1 min (15 faces) on 16 vCPUs (Intel Xeon), summing to 4.7 min.", "r²SCAN relaxation in a fixed cell, 2 runs (28 atoms, spin-polarised, cell with vacuum): 3.5 min (30 k-points, 5 steps) and 8.7 min (24 k-points, 6 steps) on 16 vCPUs (AMD EPYC).", "r²SCAN single point, 4 runs (spin-polarised): from 3.8 min (14 atoms, 8×8×8 k-mesh) to 12 min (28 atoms, 48 k-points, cell with vacuum) on 16 vCPUs (AMD EPYC), summing to 30 min.", "r²SCAN single point, 2 runs (spin-polarised): 5.1 min (28 atoms, 264 k-points) and 11 min (56 atoms, 24 k-points, cell with vacuum) on 32 vCPUs (AMD EPYC).", "r²SCAN relaxation in a fixed cell (56 atoms, 12 k-points, spin-polarised, cell with vacuum, 7 steps): 97 min on 16 vCPUs (AMD EPYC).", "Together these used 47 vCPU-hours.", "These runs were for 3 cuts of its faces together."]}}